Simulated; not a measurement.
{"formula": "Ca5La", "space_group": "P-6m2", "property": "magnetic ground state among collinear orders", "method": {"name": "r²SCAN", "program": "dft", "known_error": "On metals with no moment on V to Ni or in an f shell in our tests, it told rightly whether a magnet has a net moment or is an antiferromagnet in 4 of 7, gave moments to 7 of 18 that have no magnetic order, and made weak magnets' moments several times too large. Its competing phases and elements may have used any of our builds. Put on one zero, their energies agreed within 0.13 meV per atom in nine of ten, but about one magnetic run in fifty ended in another state."}, "notes": ["The moments are spins alone, and a site's is that within a sphere whose radius is about 0.4 of its atom's shortest bond.", "r²SCAN can give a metal moments that are too large, or that the real one lacks, and can choose the wrong order."], "caution": "Some of these results are doubtful; see the notes after them.", "values": {"magnetic_order": "antiferromagnetic", "kind_of_order_is_decided_in_this_method": true, "net_moment_μB_per_formula_unit": 0.0, "site_moments_μB": {"La": [0.32, -0.32]}}, "structure": {"cell": {"a": 3.918, "c": 19.189}, "sites": [["Ca", "1a", 0, 0, 0], ["Ca", "2g", 0, 0, 0.336], ["Ca", "2h", "1/3", "2/3", 0.1673], ["La", "1d", "1/3", "2/3", 0.5]], "relaxed_in": "r²SCAN", "starting_structure": "a calculated one from the Alexandria database"}, "ground_state": {"method": "r²SCAN", "program": "dft", "energy_above_hull_meV_per_atom": 5}, "notes_on_the_results": {"notes": ["By their coarse meshes of k-points, the list's energies can be several meV off.", "Spins are parallel out to 17.95 Å, and opposed in all of the La–La pairs at 19.19 Å and in 2/3 at 19.59 Å. The spins form alternating (001) layers, 19.2 Å apart.", "This is the lowest state found from five collinear starts. The list's distances and energies, per La, are from rougher runs with fewer k-points, on the structure relaxed from parallel spins. With the two compared states relaxed and with the full k-points, this state lies 29 meV per La below parallel spins. The list leaves out the state without moments, which lies at +191."]}}